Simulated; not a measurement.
{"formula": "RbHoSiSe4", "space_group": "P2_1/m", "property": "refractive index and optical absorption", "method": {"name": "r²SCAN+rVV10 by independent particles, moved to HSE06's gap, without excitons, local fields, phonons or spin–orbit coupling", "program": "our DFT code", "known_error": "We have no test with 4f electrons held in the core, and in our tests on 54 other crystals with direct gaps over 1.2 eV, it missed the refractive index measured below the gap by 3% on average."}, "notes": ["The 4f electrons of Ho are held in the core, so every transition from or to them is missing, and the real crystal can absorb light below these onsets.", "The onsets share the error of HSE06's gap. In our tests on six semiconductors with 4f electrons in the core, HSE06's gap was narrower than the measured one, mostly an edge of absorption, by 0.35 eV on average and by up to 0.6.", "Coordinates of k are in the reciprocal axes of the conventional cell.", "The remaining notes are on the crystal's structure and ground state.", "Ho is calculated as trivalent, with its 4f electrons held in the core, so their moment and levels are left out. Its PAW file is pslibrary's, regenerated with an added f projector that was set by agreement with VASP.", "The gap in r²SCAN+rVV10 is usually too narrow, but the 4f levels that are left out, above all Pr's and Tb's, can really lie inside a wide gap, and make the real one narrower still."], "values": {"refractive_index_at_long_wavelengths": 2.31, "electronic_permittivity": 5.34, "refractive_index_at_589_nm": 2.43, "refractive_index_at_589_nm_by_polarisation": {"at 33° from c": 2.36, "along b": 2.44, "at 14° from a": 2.49}, "birefringence_at_long_wavelengths": 0.105, "birefringence_at_589_nm": 0.135, "abbe_number": 14, "onset_of_direct_absorption_at_1_per_μm_eV": 3.33, "onset_above_band_gap_eV": 0.56, "onset_of_direct_absorption_at_10_per_μm_eV": 3.83, "direct_absorption_at_589_nm_per_μm": 0, "efficiency_of_an_ideal_solar_cell_0.5_μm_thick_by_direct_absorption_percent": 2.1}, "structure": {"cell": {"a": 6.559, "b": 6.903, "c": 9.181, "beta": 108.85}, "sites": [["Rb", "2e", 0.2492, 0.25, 0.441], ["Ho", "2e", 0.2712, 0.25, 0.9494], ["Si", "2e", 0.7171, 0.25, 0.8296], ["Se", "2e", 0.911, 0.25, 0.6684], ["Se", "2e", 0.9303, 0.25, 0.0769], ["Se", "4f", 0.4856, 0.5052, 0.7913]], "relaxed_in": "r²SCAN+rVV10", "starting_structure": "a calculated one from the Alexandria database"}, "ground_state": {"method": "r²SCAN+rVV10", "program": "our DFT code", "energy_above_hull_meV_per_atom": 0, "magnetic_order_without_4f_moments": "none"}, "notes_on_the_results": {"notes": ["Every transition is moved up by 0.49 eV, which makes the least direct gap 2.93 eV, as in HSE06. The band gap in HSE06 is 2.77 eV, and without phonons nothing is absorbed between the two.", "The transition across r²SCAN+rVV10's least direct gap, at the zone-boundary point k = (0.5, 0, −0.5), is forbidden or nearly so: its Kane energy 2|p|²/m is under 0.01 eV. The first transition at that point whose mean Kane energy is 1 eV or more lies 1.04 eV higher.", "Direct absorption that is under 1 per μm, but can still matter in a thick piece, begins at the least direct gap of 2.93 eV.", "Some polarisation reaches 1 per μm at 3.29 eV, and at 3.59 eV all of them do, a spread of 0.30 eV. The first polarisation lies along b and the last at 52° from c, 90° apart.", "Up to 10 eV, the mean ε₂, smoothed by 0.1 eV, has a peak of 9.1 at 7.1 eV.", "Sunlight (AM1.5G) offers 3.4 mA/cm² above the band gap of 2.77 eV, of which a film 500 nm thick on a mirror, with no reflection at its front, absorbs 0.9 by direct transitions. With only the radiative loss of a perfect absorber with that gap, a film's efficiency would be 2.1%."]}, "run_times": {"this_property": ["Our DFT code, HSE06 single point with band energies (14 atoms, 24 k-points, bands at 4 k-points): 3.1 min on 16 vCPUs (Intel Xeon).", "Our DFT code, r²SCAN+rVV10 single point with independent-particle optics (14 atoms, 54 k-points, 168 bands, k·p interpolation between the k-points): 2.6 min on 4 vCPUs (Intel Xeon).", "Our DFT code, r²SCAN+rVV10 single point with independent-particle optics (14 atoms, 54 k-points, 1 k-point for the optics, 36 empty bands): 98 s on 4 vCPUs (Intel Xeon).", "Together these used 66 vCPU-minutes."]}}